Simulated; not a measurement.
{"subject": "Segregation of Th to the coincidence interface of Ir(111) with N-terminated TiN(111)", "series": ["Guests at the coincidence interface of Ir(111) with N-terminated TiN(111), in which the guest changes", "Th at the interfaces of Ir (fcc), in which the other material or the faces that meet changes"], "method": "Plane-wave PAW r²SCAN, at a cutoff of 570 eV, with no spin–orbit coupling, zero-point energy or entropy. The periodic cell has 184 sites and one guest for every 1.02 nm² of the interface, 10.9 Å from its images. Its size is fixed, and its second interface, whose atoms are held, is 12.8 Å away across the Ir. The learned potential PET-MAD proposed forms at the interface from 44 starts. r²SCAN relaxed 8 of those forms, mostly the likeliest to be lowest. The perfect crystal, in a cell of 108 sites, was searched likewise. The starts had the guest both on sites and in holes, and an atom that it replaces goes to the perfect crystal. A guest beside a vacancy wasn't tried, and a large one may lie lower there. Nor was it tried on the sites of the TiN or inside that, where it may lie lower. Relaxations ran to 0.015 eV/Å, looser than the program's default, on 4 k-points with a Gaussian smearing of 0.25 eV. Each energy is a single point on 25 k-points, at a smearing of 0.15 eV, with a search for lower electronic states, extrapolated to no smearing. In those the program solves a few k-points and interpolates to the rest, which isn't its default, and the search's trials take a coarser mesh. The other cells' meshes are about as dense. The other methods are such single points on r²SCAN's lowest structures, scaled to their own volume of Ir: PBEsol (480 eV, lengths × 0.9959) and RPBE (480 eV, lengths × 1.011). Neighbours are an element's atoms up to 1.25 times as far as its nearest. A segregation energy is a form's energy less that of the guest's lowest form in the perfect crystal, so a negative one means that the interface binds it. Whether the guest would dissolve or precipitate isn't tested.", "known_errors": "In our tests on 6 cases at interfaces, twice the area moved the lowest segregation energy by 0.04 eV on average (8% of the mean size, and at most 0.11 eV), and the change in the work of separation by 0.07 eV on average (8% of the mean size, and at most 0.18 eV). Harder searches on other potentials found a form over 0.05 eV lower, in the bulk or at the interface, in none of 20 random cases, and on the faces in 4 of 20. None of those tests had a compound wire or SiO2. ", "lab_check": "Too few measurements could be compared to pass or fail our segregation energies at interfaces. Against the only one, a loosely measured enthalpy at Al's interface with Al₂O₃, r²SCAN bound the guest too weakly, by 57% of the measured size.", "clean_interface": {"method": "r²SCAN", "surface_cells_of_wire_and_partner": [16, 13], "angle_between_their_shortest_lattice_vectors_deg": 13.9, "wire_strain_percent": 0, "partner_principal_strains_percent": [0.8, 0.8], "wire_thickness_A": 12.8, "partner_thickness_A": 8.9, "wire_atoms_in_a_full_layer": 16, "wire_atoms_added_at_the_interface": -3, "wires_outer_layers": [{"atoms": 13, "spacing_from_the_partners_first_layer_A": 1.87}], "pairs_across_the_interface": {"Ir-N": {"shortest_A": 1.98, "within_2.54_A": {"pairs_per_nm2": 12.7, "mean_A": 2.0}}, "Ir-Ti": {"shortest_A": 2.95, "within_3.61_A": {"pairs_per_nm2": 29.3, "mean_A": 3.27}}}, "work_of_separation_J_m2": 2.52, "parted_face": "The faces keep the interface's own arrangement or number of atoms, so they aren't both perfect.", "work_of_adhesion_against_a_perfect_face_J_m2": 1.86, "work_of_parting_one_layer_within_the_wire_J_m2": 4.74, "found_by": "learned potentials' searches over translations and the number of the wire's atoms, with the lowest forms relaxed in r²SCAN. The orientation and termination were chosen, and the interface was kept sharp."}, "in_the_perfect_crystal": [{"form": "in place of Ir", "r²SCAN": {"site_without_the_guest": {"neighbours": "12 Ir at a mean 2.72 Å", "Voronoi_volume_A3": 14.2}, "guest_to_neighbours_A": {"Ir": [2.81, 2.81, 2.81, 2.81, 2.81, 2.81, 2.81, 2.81, 2.81, 2.81, 2.81, 2.81]}, "guest_Voronoi_volume_A3": 15.7, "largest_move_of_the_host_A": 0.09, "guest_Bader_charge_e": 1.69}}], "at_the_interface": [{"form": "in place of Ir, 0.8 Å from the plane", "such_places_per_nm2": 0.98, "r²SCAN": {"site_without_the_guest": {"neighbours": "1 N at a mean 1.98 Å and 7 Ir at a mean 2.71 Å", "Voronoi_volume_A3": 15.8}, "guest_off_that_site_A": 1.36, "guest_to_neighbours_A": {"N": [2.25, 2.5, 2.69], "Ir": [2.79, 2.92, 3.02, 3.05, 3.05, 3.26], "Ti": [3.01, 3.61]}, "guest_Voronoi_volume_A3": 18.9, "largest_move_of_the_host_A": 0.42, "guest_Bader_charge_e": 2.22, "segregation_energy_eV": -5.36}}, {"form": "in place of Ir, 0.9 Å from the plane", "such_places_per_nm2": 0.98, "r²SCAN": {"site_without_the_guest": {"neighbours": "1 N at a mean 2.04 Å and 6 Ir at a mean 2.70 Å", "Voronoi_volume_A3": 15.8}, "guest_to_neighbours_A": {"N": [2.18, 2.61], "Ir": [2.75, 2.83, 2.97, 3.0, 3.06, 3.06]}, "guest_Voronoi_volume_A3": 19.0, "largest_move_of_the_host_A": 0.4, "guest_Bader_charge_e": 2.13, "segregation_energy_eV": -4.58}}, {"form": "in place of Ir, 0.7 Å from the plane", "such_places_per_nm2": 0.98, "r²SCAN": {"site_without_the_guest": {"neighbours": "1 N at a mean 1.99 Å and 9 Ir at a mean 2.73 Å", "Voronoi_volume_A3": 13.6}, "guest_off_that_site_A": 1.11, "guest_to_neighbours_A": {"N": [2.24, 2.44, 2.64], "Ir": [2.71, 2.85, 2.87, 3.15, 3.16, 3.38]}, "guest_Voronoi_volume_A3": 17.6, "largest_move_of_the_host_A": 1.81, "guest_Bader_charge_e": 2.16, "segregation_energy_eV": -4.26}}, {"form": "in place of Ir, 0.9 Å from the plane", "such_places_per_nm2": 0.98, "r²SCAN": {"site_without_the_guest": {"neighbours": "1 N at a mean 2.01 Å and 7 Ir at a mean 2.72 Å", "Voronoi_volume_A3": 15.1}, "guest_to_neighbours_A": {"N": [2.17], "Ir": [2.8, 2.81, 2.89, 2.92, 2.94, 3.04, 3.18, 3.45, 3.46]}, "guest_Voronoi_volume_A3": 17.6, "largest_move_of_the_host_A": 0.37, "guest_Bader_charge_e": 2.09, "segregation_energy_eV": -4.17}}, {"form": "in place of Ir, 0.9 Å from the plane", "such_places_per_nm2": 0.98, "r²SCAN": {"site_without_the_guest": {"neighbours": "1 N at a mean 2.01 Å and 7 Ir at a mean 2.71 Å", "Voronoi_volume_A3": 15.0}, "guest_off_that_site_A": 0.38, "guest_to_neighbours_A": {"N": [2.2, 2.46], "Ir": [2.73, 2.89, 2.89, 2.93, 2.94, 2.99, 3.13]}, "guest_Voronoi_volume_A3": 17.3, "largest_move_of_the_host_A": 0.33, "guest_Bader_charge_e": 2.08, "segregation_energy_eV": -4.07}}, {"form": "in place of Ir, 0.9 Å from the plane", "such_places_per_nm2": 0.98, "r²SCAN": {"site_without_the_guest": {"neighbours": "1 N at a mean 2.00 Å and 7 Ir at a mean 2.71 Å", "Voronoi_volume_A3": 15.2}, "guest_to_neighbours_A": {"N": [2.17], "Ir": [2.77, 2.82, 2.91, 2.97, 2.97, 2.98, 3.07]}, "guest_Voronoi_volume_A3": 17.7, "largest_move_of_the_host_A": 0.36, "guest_Bader_charge_e": 2.08, "segregation_energy_eV": -3.76}}, {"form": "in place of Ir, 1.7 Å from the plane (the roomiest site)", "such_places_per_nm2": 0.98, "r²SCAN": {"site_without_the_guest": {"neighbours": "10 Ir at a mean 2.68 Å", "Voronoi_volume_A3": 15.8}, "guest_off_that_site_A": 1.48, "guest_to_neighbours_A": {"N": [2.52], "Ir": [2.71, 2.86, 2.9, 2.9, 3.08, 3.1, 3.32, 3.34, 3.35]}, "guest_Voronoi_volume_A3": 21.1, "largest_move_of_the_host_A": 0.95, "guest_Bader_charge_e": 2.04, "segregation_energy_eV": -3.53}}, {"form": "in place of Ir, 0.7 Å from the plane (the tightest site)", "such_places_per_nm2": 0.98, "r²SCAN": {"site_without_the_guest": {"neighbours": "1 N at a mean 1.98 Å and 9 Ir at a mean 2.73 Å", "Voronoi_volume_A3": 13.6}, "guest_off_that_site_A": 1.06, "guest_to_neighbours_A": {"N": [2.21, 2.56, 2.59], "Ir": [2.71, 2.75, 2.81, 3.08, 3.17, 3.35, 3.36]}, "guest_Voronoi_volume_A3": 17.3, "largest_move_of_the_host_A": 1.82, "guest_Bader_charge_e": 2.12, "segregation_energy_eV": -3.26}}], "lowest_form": {"segregation_energy_eV": {"r²SCAN": -5.36, "PBEsol": -5.34, "RPBE": -4.78}, "agreement": "The methods agree on the sign. In r²SCAN, PBEsol and RPBE the interface binds the guest. They span 0.58 eV, or 11% of the largest."}, "cohesion": {"method": "The cell is parted between its two materials by 13 Å of vacuum, with a dipole correction, and relaxed. The change in the work of separation is the guest's energy on the faces less that in its lowest form at the interface (Rice and Wang's measure), so a positive one strengthens it and a negative one embrittles it. This is ideal brittle parting, with no plasticity, and it matters only as far as the guest gathers there. r²SCAN relaxed 5 of the potential's forms on the faces. Some places that would also draw an added Ir atom out of the perfect crystal aren't counted for an added guest. The two materials stay joined at the cell's second interface.", "lab_check": "This sort missed its lab check, of the sign of a guest's effect on adhesion. With the guest in the lowest form that counted on either face, r²SCAN (in some cases r²SCAN+rVV10) had the right sign in 12 of 13 cases where it lowers a measured adhesion, and in 6 of 11 where it raises one (3 of 11 before we found values on oxides' faces unsound, and stopped counting them). With the guest kept on the wire's face those were 9 of 13 and 9 of 11. Most of the measurements are loose, and a bare face can be far more reactive than a real one.", "with_the_guest_on_the_face_of_the_wire": {"form": "in place of Ir, 0.4 Å beyond the outermost plane of the face of Ir", "r²SCAN": {"site_without_the_guest": {"neighbours": "7 Ir at a mean 2.66 Å"}, "guest_off_that_site_A": 0.71, "guest_to_neighbours_A": {"Ir": [2.87, 2.88, 2.96, 2.97, 3.15, 3.16, 3.17]}, "largest_move_of_the_host_A": 0.17, "guest_Bader_charge_e": 1.93, "change_in_work_function_eV": -0.55, "segregation_energy_eV": -5.55}, "change_in_work_of_separation_eV_per_guest": {"r²SCAN": -0.19, "PBEsol": -0.11, "RPBE": -0.01}, "at_this_coverage": {"r²SCAN": {"J_m2": -0.03, "percent_of_the_clean_work": -1.2}}, "agreement": "In r²SCAN and PBEsol it lowers the work of this parting, which isn't the easiest. In RPBE the value is within 0.05 eV of zero. They span 0.18 eV, or 95% of the largest."}, "with_the_guest_on_the_face_of_the_other_material": {"form": "added, 1.5 Å beyond the outermost plane of the face of TiN", "r²SCAN": {"guest_to_neighbours_A": {"N": [2.15, 2.15, 2.16]}, "largest_move_of_the_host_A": 0.3, "guest_Bader_charge_e": 2.36, "change_in_work_function_eV": -3.19, "segregation_energy_eV": -5.56}, "change_in_work_of_separation_eV_per_guest": {"r²SCAN": -0.2, "PBEsol": -0.68, "RPBE": -0.19}, "at_this_coverage": {"r²SCAN": {"J_m2": -0.03, "percent_of_the_clean_work": -1.2}}, "agreement": "The methods agree on the sign. In r²SCAN, PBEsol and RPBE it lowers the work of separation of the interface. They span 0.49 eV, or 72% of the largest."}}, "structure": {"about": "The lowest form at the interface, relaxed in r²SCAN, in Å, from the guest outwards. The interface is normal to z.", "cell": [[10.875, 0.0, 0.0], [-5.437, 9.418, 0.0], [0.025, 1.084, 21.751]], "atoms": "Th 0.00 0.00 0.00; N 1.18 -0.09 1.91; N -1.70 -0.85 1.62; N -0.79 1.99 1.62; Ir 1.14 -0.81 -2.41; Ir -0.31 1.63 -2.41; Ti -0.48 0.41 2.94; Ir -1.65 -0.75 -2.42; Ir -0.43 3.01 -0.18; Ir -2.74 -1.33 -0.18; Ir 2.71 -1.81 -0.18; N 0.43 -3.04 1.67; Ti 1.64 -1.81 2.66; Ir 2.41 1.54 -2.31; Ti 2.44 1.10 2.71; Ti -1.25 -2.56 2.56; Ir 0.88 -3.73 -0.17; Ir 2.33 3.05 -0.18; Ir -0.35 -3.09 -2.34; N 2.08 2.77 1.78; Ir 3.84 0.76 -0.17; Ir -2.99 1.65 -2.34; Ti 0.37 3.28 2.62; N -0.06 -1.35 4.01; Ti -3.38 -0.43 2.58; Ir -1.89 -3.88 -0.14; N 3.27 -2.31 1.68; Ir -4.26 0.96 -0.18; N -3.82 1.28 1.74; Ti -2.53 2.50 2.59; N 0.79 1.59 4.05; N 4.09 0.61 1.80; Ir 3.80 -0.77 -2.31; Ir -3.03 3.43 -0.17; Ir -0.28 0.03 -4.57; Ir 2.39 -3.14 -2.35; N -2.16 0.85 3.99; Ir 1.02 3.92 -2.31; N -2.51 -3.79 1.76; Ir -3.05 -3.06 -2.29; Ir -1.66 3.97 -2.35; Ir -4.30 -0.69 -2.32; N 2.89 -0.61 4.05; Ir 2.44 0.04 -4.57; Ir 1.07 2.38 -4.57; Ir 1.05 -2.36 -4.59; N -2.98 -2.05 3.97; Ti 4.52 -1.11 2.67; N -2.92 4.20 1.66; Ir -1.66 -2.33 -4.57; Ti 1.22 -0.15 5.26; Ir -1.67 2.39 -4.59; Ir -3.01 0.05 -4.58; Ti -1.73 -0.86 5.18; Ir 5.36 -1.50 -0.16; N -1.29 3.73 3.96; N 2.05 -3.52 3.98; Ti -0.88 2.10 5.22; N -0.88 -4.24 4.00; N 3.72 2.29 4.06; Ti 0.36 -3.05 5.16; Ti 3.74 -3.99 2.68; N 1.62 4.46 4.00; Ti 2.00 2.78 5.22; Ti -5.48 1.75 2.69; Ir 3.78 -2.33 -4.55; Ir 3.78 2.38 -4.54; Ir -4.41 3.99 -2.33; Ir -5.73 1.62 -2.32; N -0.47 0.35 6.38; Ir 5.12 -3.10 -2.33; N -5.08 0.12 4.01; Ti -3.75 1.33 5.17; Ir -0.32 -4.68 -4.55; N -4.22 3.02 4.00; Ti 3.28 -2.32 5.21; N 6.18 -1.60 1.69; Ir -5.80 3.25 -0.17; Ti 4.13 0.62 5.24; Ir -4.38 2.39 -4.55; N 1.63 -1.84 6.40; Ir 5.15 0.03 -4.55; Ti -2.56 -3.75 5.17; Ir 1.08 0.81 -6.78; N 4.96 -2.78 3.97; Ir -0.30 -1.54 -6.77; Ir 2.41 -4.68 -4.56; N -1.31 -2.56 6.35; N 2.46 1.09 6.44; Ir -1.65 0.82 -6.78; N -5.87 3.45 1.80; Ti -4.59 4.68 2.66; N 5.39 -4.43 1.63; N 0.34 3.28 6.41; N -3.39 -0.36 6.35; Ti -2.97 4.21 5.19; N -2.57 2.55 6.41; Ir 2.42 -1.55 -6.78; Ir 6.24 -4.01 -0.15; Ir -0.28 3.17 -6.80; Ir -3.03 -1.54 -6.77; Ir 3.79 0.81 -6.76; Ti -0.03 -1.42 7.68; Ir 2.43 3.17 -6.76; Ti 6.66 -3.30 2.66; Ir 1.06 -3.90 -6.79; N 4.55 -1.08 6.39; Ti 0.77 1.49 7.77; Ir -1.67 -3.89 -6.77; Ti -2.11 0.81 7.70; Ir -3.01 3.16 -6.79; Ir -4.37 0.81 -6.78; Ti 6.19 -1.56 5.16; N 3.29 3.99 6.38; Ir 6.50 -2.32 -4.54; Ir 5.13 -4.68 -4.55; Ti 2.93 -0.58 7.77; N 3.70 -3.99 6.41; Ti -2.99 -2.03 7.66; Ir -7.15 3.96 -2.32; Ti -5.88 3.48 5.23; N -5.48 1.83 6.40; Ir 5.13 -1.55 -6.77; Ti -1.34 3.72 7.70; Ti 5.36 -4.44 5.18; Ir 3.78 -3.91 -6.78; Ti 2.05 -3.52 7.69; N 1.20 -0.24 8.67; N -1.70 -0.91 8.58; Ti -0.96 -4.23 7.72; Ti 3.64 2.35 7.79; Ti -7.52 3.95 2.71; N -0.88 2.01 8.70; Ir 1.02 -0.73 -8.96; Ti 1.51 4.50 7.71; Ir -0.28 1.62 -9.00; Ir -1.68 -0.75 -9.00; N 0.33 -3.09 8.65; N -4.64 4.70 6.40; Ti -5.02 0.21 7.71; Ti -4.24 3.05 7.70; N 1.91 2.83 8.68; Ir -5.73 3.17 -6.75; Ir 2.48 1.61 -8.96; N -3.73 1.35 8.65; Ir -0.31 -3.09 -9.00; Ti 4.97 -2.72 7.73; N 3.30 -2.26 8.71; Ir -3.02 1.58 -8.97; N 4.22 0.68 8.67; N -2.64 -3.72 8.59; N 6.63 -3.25 6.35; Ir 3.78 -0.81 -8.96; Ir 2.39 -3.14 -9.00; Ir 1.11 3.95 -9.00; Ir -1.64 3.94 -8.97; Ir -3.01 -3.11 -9.00; N -0.12 5.02 8.65; Ir -4.39 -0.79 -8.99; Ir 6.50 -3.89 -6.77; Ir 7.84 -4.67 -4.54; N -2.99 4.23 8.87; Ir -0.32 1.23 10.54; Ir 1.04 -1.09 10.56; Ir -4.38 3.95 -8.97; N 6.26 -1.50 8.59; Ir -1.65 -1.19 10.57; Ir -5.70 1.57 -9.00; Ir 5.14 -3.15 -8.99; Ir 2.46 1.10 10.72; Ir -3.10 1.11 10.56; N -5.96 3.51 8.70; Ir -0.20 -3.51 10.56; Ir 1.27 3.42 10.57; Ir 3.73 -1.37 10.54; Ir -1.64 3.47 10.61; Ir 2.45 -3.63 10.61; Ir -2.91 -3.62 10.57; Ir 5.06 0.97 10.56; Ir -4.31 3.46 10.61; Ir -7.06 3.96 -8.99; Ir 5.23 -3.72 10.57; Ir 6.49 -1.31 10.57; Ir -6.91 3.45 10.54"}, "run_times": ["relaxations with the learned potential PET-MAD, which propose the guest's sites, 3 runs (108 to 184 atoms): 124 to 467 s each on 16 vCPUs (AMD EPYC, Intel Xeon).", "r²SCAN relaxation, 4 runs (108 to 109 atoms): 135 to 520 s each on 8 vCPUs (AMD EPYC).", "r²SCAN single point, with a search for lower electronic states, in the DFT code, 3 runs (108 to 184 atoms): 302 to 1,855 s each on 16 vCPUs (AMD EPYC).", "PBEsol stresses of the perfect crystal, for its lattice, in the DFT code (1 atoms): 5 s on 16 vCPUs (AMD EPYC).", "PBEsol single point, with a search for lower electronic states, in the DFT code (108 atoms): 203 s on 16 vCPUs (Intel Xeon).", "PBEsol single point, with a search for lower electronic states, in the DFT code, 6 runs (108 to 185 atoms): 21 to 62 s each on one H200.", "RPBE stresses of the perfect crystal, for its lattice, in the DFT code (1 atoms): 5 s on 16 vCPUs (AMD EPYC).", "RPBE single point, with a search for lower electronic states, in the DFT code (108 atoms): 198 s on 16 vCPUs (AMD EPYC).", "RPBE single point, with a search for lower electronic states, in the DFT code, 6 runs (108 to 185 atoms): 22 to 55 s each on one H200.", "r²SCAN relaxation, 11 runs (184 atoms): 376 to 832 s each on 16 vCPUs (AMD EPYC, Intel Xeon).", "r²SCAN relaxation, 10 runs (184 to 185 atoms): 23 to 29 s each on one H200.", "r²SCAN single point, with a search for lower electronic states, in the DFT code, 11 runs (184 to 185 atoms): 53 to 96 s each on one H200."]}